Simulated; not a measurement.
{"guest": "P", "face": "Ni(100)", "about": "P in place of Ni, from the face inwards. That bears on whether it gathers at the face of a growing film of Ni, or is buried in it.", "method": "Plane-wave PAW DFT in VASP 6.6.1, with its usual datasets at 450 eV. rev-vdW-DF2 made the structures, from the proposals of the learned potential PET-MAD. RPBE, BEEF-vdW and r²SCAN+rVV10 are single points on those, with all lengths scaled to each one's own lattice. The face is an ideal one, in a small cell with no other defect, and energies are electronic unless they say otherwise. The slab is Ni63, 10.4 Å thick with its lowest 18 atoms held, in a cell of 0.55 nm² by 24 Å. Its k-mesh is 3×3 for structures and 5×5 for energies, which are extrapolated from a Gaussian smearing of 0.2 eV, and have a dipole correction. The slab is a ferromagnet in every run, and rev-vdW-DF2's nonlocal term has its form for spin. Against rev-vdW-DF2's, lengths are +1.8% in RPBE, +1.2% in BEEF-vdW, -0.6% in r²SCAN+rVV10. The guest is counted from PH3 less 3/2 H2, in the gas, and the atom that it replaces from ferromagnetic solid Ni.", "search": "One Ni atom was replaced in each of 4 of its planes. At each site, PET-MAD relaxed 32 starts up to 1.5 Å off the site, and DFT the lowest one or two that stayed within 2.4 Å of it and left the other atoms on theirs. Any structure in which whole planes of the film had slid was set aside, even if lower, since these values are for the unfaulted film. The guest may be lower between the atoms, on top of the face, or where a neighbour has filled the site, none of which is sought here, and nor is any barrier.", "known_errors": ["Our check against measurements, mostly quoted ones, had only lone atoms in pure metals, with no halogen and only two on a lattice site. It added the interstitials' zero-point energies. For the deepest H's energy against the enthalpy of solution in the bulk, in 14 cases (H), rev-vdW-DF2 was off by a mean 0.11 eV (24% of their mean size), and by 21% in the changes between them, which met our mark. The first figure is 42% in RPBE, 52% in BEEF-vdW and 23% in r²SCAN+rVV10. For the face's state against the deepest, beside the enthalpy of segregation, in 15 cases (C, S, Si and H), rev-vdW-DF2 was off by a mean 0.29 eV (23% of their mean size), and by 56% in the changes between them, which missed our mark. The first figure is 25% in RPBE, 25% in BEEF-vdW and 30% in r²SCAN+rVV10. Those on a lattice site were off by 0.70 eV (50%) and 0.75 eV (79%), against measurements that we had marked beforehand as weak.", "In random samples, the differences between a case's states and tops moved by a mean 0.01 eV (1% of their mean size) and at most 0.10 eV, in 174 cases, with two more k-points each way in rev-vdW-DF2. Lone atoms' formation energies then moved by a mean 0.01 eV (1% of their mean size) and at most 0.14 eV, in 171 cases. The Bader charges' grid wasn't tested.", "Our DFT code, a second code with its own datasets, differed on the energies between states and tops by a mean 0.02 eV (1% of their mean size) and at most 0.14 eV, in 122 cases, and in r²SCAN+rVV10 by a mean 0.02 eV (1% of their mean size) and at most 0.15 eV, in 122 cases. It didn't repeat the formation energies.", "On lattice sites, a larger slab moved those differences in rev-vdW-DF2 by a mean 0.11 eV (13% of their mean size) and at most 0.53 eV, in 18 cases, and the formation energies by a mean 0.09 eV (5% of their mean size) and at most 0.59 eV, in 20 cases.", "Between the atoms, a larger slab moved those differences in rev-vdW-DF2 by a mean 0.08 eV (4% of their mean size) and at most 0.37 eV, in 9 cases, and the formation energies by a mean 0.05 eV (4% of their mean size) and at most 0.20 eV, in 9 cases.", "With three times the starts, on the same potential, 1 of 119 states and 1 of 15 tops were new or over 0.05 eV lower."], "sites": [{"site_under_the_outermost_atoms_Å": 0.0, "the_guest_lies": "in the site", "formation_energy_eV": {"rev-vdW-DF2": -2.2, "RPBE": -1.59, "BEEF-vdW": -1.89, "r²SCAN+rVV10": -2.12, "range": "0.61 eV, 31% of their mean size", "signs": "agree"}, "energy_over_that_at_5.2_Å_eV": {"rev-vdW-DF2": -0.89, "RPBE": -0.88, "BEEF-vdW": -0.84, "r²SCAN+rVV10": -1.0, "range": "0.16 eV, 18% of their mean size", "signs": "agree"}, "in_rev-vdW-DF2": {"move_off_the_site_Å": 0.12, "height_over_the_clean_face's_outermost_atoms_Å": -0.12, "nearest_neighbours_Å": {"Ni": [2.36, 2.36, 2.36, 2.36, 2.39, 2.39, 2.4, 2.4]}, "bader_charge_e": -0.28, "largest_move_of_a_film_atom_Å": 0.09, "change_of_the_cell's_moment_μB": -2.4, "it_and_its_neighbours_Å": "P 0.00 0.00 -0.12; Ni 1.24 1.23 -1.71; Ni -1.24 1.23 -1.71; Ni 1.23 -1.24 -1.71; Ni -1.24 -1.24 -1.71; Ni -2.39 0.00 0.03; Ni 0.00 2.39 0.03; Ni 0.00 -2.39 0.03; Ni 2.39 0.00 0.03"}}, {"site_under_the_outermost_atoms_Å": 1.7, "the_guest_lies": "in the site", "formation_energy_eV": {"rev-vdW-DF2": -1.28, "RPBE": -0.72, "BEEF-vdW": -1.05, "r²SCAN+rVV10": -1.02, "range": "0.56 eV, 55% of their mean size", "signs": "agree"}, "energy_over_that_at_5.2_Å_eV": {"rev-vdW-DF2": 0.03, "RPBE": -0.01, "BEEF-vdW": 0.0, "r²SCAN+rVV10": 0.1, "range": "0.11 eV, of values near zero", "signs": "too near zero to tell"}, "in_rev-vdW-DF2": {"move_off_the_site_Å": 0.22, "height_over_the_clean_face's_outermost_atoms_Å": -1.91, "nearest_neighbours_Å": {"Ni": [2.24, 2.24, 2.3, 2.3, 2.35, 2.35, 2.48, 2.48, 2.48, 2.48]}, "bader_charge_e": -0.12, "largest_move_of_a_film_atom_Å": 0.44, "change_of_the_cell's_moment_μB": -3.1, "it_and_its_neighbours_Å": "P 0.00 0.00 -1.91; Ni 0.93 -0.93 -0.11; Ni -0.93 0.93 -0.11; Ni 1.22 -1.22 -3.43; Ni -1.22 1.22 -3.43; Ni 1.25 1.25 -3.45; Ni -1.26 -1.25 -3.45; Ni 2.46 0.08 -1.67; Ni -0.08 -2.46 -1.67; Ni 0.08 2.46 -1.67; Ni -2.47 -0.08 -1.67"}}, {"site_under_the_outermost_atoms_Å": 3.4, "the_guest_lies": "in the site", "formation_energy_eV": {"rev-vdW-DF2": -1.29, "RPBE": -0.68, "BEEF-vdW": -1.03, "r²SCAN+rVV10": -1.07, "range": "0.61 eV, 60% of their mean size", "signs": "agree"}, "energy_over_that_at_5.2_Å_eV": {"rev-vdW-DF2": 0.02, "RPBE": 0.03, "BEEF-vdW": 0.02, "r²SCAN+rVV10": 0.05, "range": "0.03 eV, of values near zero", "signs": "too near zero to tell"}, "in_rev-vdW-DF2": {"move_off_the_site_Å": 0.03, "height_over_the_clean_face's_outermost_atoms_Å": -3.48, "nearest_neighbours_Å": {"Ni": [2.44, 2.44, 2.44, 2.44, 2.45, 2.45, 2.45, 2.45, 2.48, 2.48, 2.48, 2.49]}, "bader_charge_e": -0.24, "largest_move_of_a_film_atom_Å": 0.02, "change_of_the_cell's_moment_μB": -2.5, "it_and_its_neighbours_Å": "P 0.00 0.00 -3.48; Ni 1.23 1.23 -5.19; Ni -1.23 1.23 -5.19; Ni 1.23 -1.23 -5.19; Ni -1.23 -1.23 -5.19; Ni 0.00 2.45 -3.45; Ni -2.45 0.00 -3.45; Ni 2.45 0.00 -3.45; Ni 0.00 -2.45 -3.45; Ni 1.23 -1.23 -1.70; Ni 1.23 1.23 -1.70; Ni -1.23 -1.23 -1.70; Ni -1.23 1.23 -1.70"}}, {"site_under_the_outermost_atoms_Å": 5.2, "the_guest_lies": "in the site", "formation_energy_eV": {"rev-vdW-DF2": -1.31, "RPBE": -0.71, "BEEF-vdW": -1.05, "r²SCAN+rVV10": -1.12, "range": "0.60 eV, 57% of their mean size", "signs": "agree"}, "in_rev-vdW-DF2": {"move_off_the_site_Å": 0.0, "height_over_the_clean_face's_outermost_atoms_Å": -5.2, "nearest_neighbours_Å": {"Ni": [2.45, 2.45, 2.45, 2.45, 2.45, 2.45, 2.45, 2.46, 2.46, 2.46, 2.46, 2.46]}, "bader_charge_e": -0.24, "largest_move_of_a_film_atom_Å": 0.02, "change_of_the_cell's_moment_μB": -2.3, "it_and_its_neighbours_Å": "P 0.00 0.00 -5.20; Ni 2.45 0.00 -5.20; Ni 0.00 -2.45 -5.20; Ni 1.23 -1.23 -3.46; Ni 0.00 2.45 -5.20; Ni -2.45 0.00 -5.20; Ni 1.23 1.23 -3.46; Ni -1.23 -1.23 -3.46; Ni -1.23 1.23 -3.46; Ni 1.23 -1.23 -6.94; Ni 1.23 1.23 -6.94; Ni -1.23 -1.23 -6.94; Ni -1.23 1.23 -6.94"}}], "run_times": ["rev-vdW-DF2 single points on a crystal at several volumes in VASP (1 atoms): 356 s on 16 vCPUs (AMD EPYC).", "RPBE single points on a crystal at several volumes in VASP (1 atoms): 41 s on 16 vCPUs (AMD EPYC).", "BEEF-vdW single points on a crystal at several volumes in VASP (1 atoms): 380 s on 16 vCPUs (AMD EPYC).", "r²SCAN+rVV10 single points on a crystal at several volumes in VASP (1 atoms): 106 s on 16 vCPUs (AMD EPYC).", "a search with the learned potential PET-MAD, 5 runs (63 atoms): 57 to 81 s each on 16 vCPUs (AMD EPYC, Intel Xeon).", "rev-vdW-DF2 relaxation of a slab in VASP, with the learned potential PET-MAD choosing the steps, 7 runs (63 atoms): 2,398 to 4,083 s each on 16 vCPUs (AMD EPYC, Intel Xeon).", "rev-vdW-DF2 single point on a slab in VASP, with Bader's charges by critic2, 6 runs (63 atoms): 2,882 to 4,577 s each on 16 vCPUs (AMD EPYC).", "RPBE, BEEF-vdW and r²SCAN+rVV10 single points on a slab in VASP, 5 runs (63 atoms): 7,697 to 15,541 s each on 16 vCPUs (AMD EPYC, Intel Xeon).", "rev-vdW-DF2 relaxation of a molecule, and its single points in four functionals, in VASP, 2 runs (2 to 4 atoms): 132 to 197 s each on 16 vCPUs (AMD EPYC)."]}